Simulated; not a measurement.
{"material": "ZrNi on c-BN(110)", "family": "contacts to nitride semiconductors", "design": {"semiconductor": "c-BN", "face": "(110)", "contact": "ZrNi"}, "name": "ZrNi on c-BN(110)", "semiconductor": "c-BN", "semiconductor_face": "(110)", "contact": "ZrNi", "contact_structure": "relaxed from COD 2310219", "contact_space_group": "Cmcm", "spin": "none, so any magnetic order is left out", "terminating_element": null, "segregated_element": null, "method": "Periodic cells of alternating semiconductor and contact, each with two interfaces and its own orientation of the contact, which takes the strain. The learned potential PET-MAD chose each cell's endings and arrangement. Our DFT code then relaxed all but the semiconductor's middle in r²SCAN (PAW, 480 eV). A barrier joins r²SCAN's Fermi level to the bulk's HSE06 band edges through the electrostatic potential in that middle, with spin–orbit coupling in the valence edge. It and the interface energy are means of the cell's two interfaces. The interface energy is against the bulk semiconductor and the strained contact, whose strain energy is the learned potential's, at the chemical potentials given, which are in the middle of any range that is left free, and against the pure element for any added atoms. That with no reservoir has each cell at the potentials that favour it least, of those that the two crystals allow. A relaxation has settled once its forces are under 0.12 eV/Å and the next step promises under 0.03 eV, or once they are under 0.35 eV/Å and two steps have gained under 0.03 eV.", "check_against_measurements": {"summary": "This method failed its comparison with measurements on such contacts. Against published electron barriers of 13 contacts on GaN and AlN, it was 1.16 eV off (root mean square), though studies of n-type and p-type layers differ by more than that among themselves. Within one study, the difference between two contacts was 1.00 eV off, which is worse than the 0.42 eV of predicting none. AlGaN₂, BN, most compounds and interface energies are unchecked. That comparison came before the search was made to favour stoichiometric faces, and a rerun of most of its cases was still worse than predicting none. The calculated gaps of GaN and AlN are 3.15 and 5.61 eV, against a measured 3.43 (Liu et al., MRS Proceedings) and 6.02 (Physical Review B 82, 075208, 2010). So these values are this method's, and aren't known to be a real contact's.", "properties": {}}, "notes": ["every interface is clean and at 0 K; the search lets the outer 3 to 4 Å of each crystal mix, which for a reactive metal can take up most or all of the contact, as that may be only 11 Å thick", "the search is short and can miss the lowest arrangement, and the barriers have no image lowering or band bending", "the k-mesh is shifted to leave out the zone's centre, so states at a band's very edge aren't sampled; a negative barrier means that the Fermi level lies in the band, and its size is rough", "VASP supplied the band edges' small steps from the k-mesh to the true extrema, and the spin–orbit shift", "in choosing the cells, any more or less N than a stoichiometric face has was priced at whichever end of the semiconductor's range of chemical potentials favours it least"], "electron_barrier_eV": 3.08, "hole_barrier_eV": 2.7, "hse06_band_gap_eV": 5.78, "interface_energy_J_per_m2": 2.95, "interface_energy_with_no_reservoir_J_per_m2": 3.11, "values_are": "means over the cells", "cells_without_a_result": 0, "barrier_standard_error_eV": 0.19, "barrier_standard_error_is": "from the 0.27 eV by which such a contact's cells usually scatter", "chemical_potentials_against_the_elements_eV": {"B": -1.32, "N": -1.32, "Zr": -0.46, "Ni": -0.46}, "cells": [{"contact_face": "(130)", "contact_strains_percent": [3.0, -5.1], "area_angstrom2": 55.4, "formula": "B84N85Ni22Zr24", "electron_barrier_eV": 3.13, "hole_barrier_eV": 2.66, "interface_energy_J_per_m2": 2.77, "rough_electron_barriers_at_the_semiconductors_upper_and_lower_faces_from_the_field_in_its_middle_eV": [3.27, 2.99], "k_mesh": [4, 4, 1], "largest_force_eV_per_angstrom": 0.244, "relaxation_settled": true, "thickest_mixed_layer_angstrom": 0.1, "contact_atoms": 46, "contact_atoms_over_3.6_angstrom_from_the_semiconductors": 30, "structure_from_the_learned_potential": {"lattice_angstrom": [[0.0, 7.227, 0.0], [-7.665, 0.0, 0.0], [3.139, 3.053, 32.511]], "species": ["Zr", "Zr", "Zr", "Zr", "Ni", "Ni", "Ni", "Ni", "Zr", "Zr", "Zr", "Zr", "Ni", "N", "N", "N", "B", "B", "N", "N", "B", "N", "B", "B", "B", "N", "N", "B", "N", "N", "B", "B", "N", "B", "N", "B", "B", "N", "B", "N", "N", "N", "B", "B", "N", "B", "B", "N", "B", "B", "N", "N", "B", "N", "B", "N", "B", "N", "N", "B", "B", "N", "N", "N", "N", "N", "N", "B", "B", "B", "B", "B", "B", "N", "N", "N", "N", "N", "N", "B", "B", "B", "B", "B", "B", "N", "N", "N", "N", "N", "N", "B", "B", "B", "B", "B", "B", "N", "N", "N", "N", "N", "N", "B", "B", "B", "B", "B", "B", "N", "N", "N", "N", "N", "N", "B", "B", "B", "B", "B", "B", "N", "N", "N", "N", "N", "N", "B", "B", "B", "B", "B", "B", "B", "B", "B", "N", "B", "N", "N", "N", "N", "B", "B", "N", "B", "B", "N", "N", "N", "B", "B", "N", "B", "N", "N", "B", "N", "B", "B", "B", "N", "N", "B", "N", "B", "N", "B", "N", "B", "B", "B", "B", "B", "N", "N", "N", "N", "N", "N", "B", "Ni", "N", "Zr", "Zr", "Zr", "Zr", "Ni", "Ni", "Ni", "Ni", "Zr", "Zr", "Zr", "Zr", "Ni", "Ni", "Ni", "Ni", "Zr", "Zr", "Zr", "Zr", "Ni", "Ni", "Ni", "Ni", "Zr", "Zr", "Zr", "Zr", "Ni", "Ni", "Ni", "Ni"], "cartesian_positions_angstrom": [[-3.094, 2.06, -12.877], [-7.048, 2.081, -12.843], [-5.139, 6.472, -12.452], [-1.146, 6.466, -12.443], [-5.066, 3.624, -12.162], [-1.253, 3.798, -12.017], [-3.093, 0.01, -10.991], [-7.062, 0.049, -10.779], [-3.327, 4.469, -10.398], [-6.856, 4.432, -10.392], [-5.032, 1.631, -10.204], [-1.299, 1.808, -10.163], [-1.276, 6.073, -9.763], [-1.282, 4.513, -8.336], [-6.344, 0.832, -8.325], [-3.871, 0.831, -8.308], [-5.106, 3.703, -8.296], [-7.659, 0.053, -8.281], [-3.821, 4.501, -8.258], [-6.397, 4.49, -8.257], [-2.554, 0.065, -8.24], [-1.275, 0.878, -8.225], [-2.55, 3.667, -8.201], [-0.01, 3.665, -8.209], [-5.111, 0.12, -8.026], [-5.104, 2.691, -7.066], [-7.652, 6.311, -7.053], [-1.27, 5.425, -7.04], [-2.558, 6.302, -7.043], [-7.666, 2.671, -7.028], [-6.4, 5.399, -7.019], [-6.377, 1.815, -7.031], [-5.115, 6.279, -7.031], [-3.824, 5.407, -7.018], [-2.546, 2.671, -7.022], [-3.832, 1.808, -7.019], [-1.272, 1.789, -6.978], [-1.278, 4.51, -5.765], [-5.106, 3.616, -5.746], [-6.391, 4.504, -5.742], [-6.386, 0.899, -5.757], [-3.833, 0.899, -5.745], [-7.666, -0.004, -5.736], [-7.664, 3.61, -5.732], [-3.826, 4.509, -5.745], [-2.555, 3.611, -5.73], [-2.554, -0.004, -5.731], [-1.28, 0.896, -5.724], [-5.109, -0.0, -5.706], [-1.278, 5.415, -4.471], [-5.111, 2.71, -4.48], [-2.551, 2.706, -4.471], [-6.391, 5.414, -4.464], [-2.558, 6.316, -4.474], [-6.384, 1.806, -4.464], [-7.667, 6.318, -4.475], [-3.832, 1.812, -4.462], [-5.109, 6.316, -4.469], [-7.662, 2.705, -4.473], [-3.83, 5.41, -4.463], [-1.273, 1.805, -4.453], [-1.278, 4.517, -3.194], [-1.278, 0.903, -3.194], [-6.387, 4.517, -3.194], [-6.387, 0.903, -3.194], [-3.832, 4.517, -3.194], [-3.832, 0.903, -3.194], [0.0, 0.0, -3.194], [0.0, 3.613, -3.194], [-5.11, 0.0, -3.194], [-5.11, 3.613, -3.194], [-2.555, 0.0, -3.194], [-2.555, 3.613, -3.194], [0.0, 6.323, -1.916], [0.0, 2.71, -1.916], [-5.11, 6.323, -1.916], [-5.11, 2.71, -1.916], [-2.555, 6.323, -1.916], [-2.555, 2.71, -1.916], [-6.387, 1.807, -1.916], [-6.387, 5.42, -1.916], [-3.832, 1.807, -1.916], [-3.832, 5.42, -1.916], [-1.278, 1.807, -1.916], [-1.278, 5.42, -1.916], [-6.387, 0.903, -0.639], [-6.387, 4.517, -0.639], [-3.832, 0.903, -0.639], [-3.832, 4.517, -0.639], [-1.278, 0.903, -0.639], [-1.278, 4.517, -0.639], [-5.11, 3.613, -0.639], [-5.11, 7.227, -0.639], [-2.555, 3.613, -0.639], [-2.555, 7.227, -0.639], [0.0, 3.613, -0.639], [0.0, 7.227, -0.639], [-5.11, 2.71, 0.639], [-5.11, 6.323, 0.639], [-2.555, 2.71, 0.639], [-2.555, 6.323, 0.639], [-7.665, 2.71, 0.639], [-7.665, 6.323, 0.639], [-3.832, 5.42, 0.639], [-3.832, 1.807, 0.639], [-1.278, 5.42, 0.639], [-1.278, 1.807, 0.639], [-6.387, 5.42, 0.639], [-6.387, 1.807, 0.639], [-3.832, 4.517, 1.916], [-3.832, 0.903, 1.916], [-1.278, 4.517, 1.916], [-1.278, 0.903, 1.916], [-6.387, 4.517, 1.916], [-6.387, 0.903, 1.916], [-2.555, 0.0, 1.916], [-2.555, 3.613, 1.916], [0.0, 0.0, 1.916], [0.0, 3.613, 1.916], [-5.11, 0.0, 1.916], [-5.11, 3.613, 1.916], [-2.555, 6.323, 3.194], [-2.555, 2.71, 3.194], [0.0, 6.323, 3.194], [0.0, 2.71, 3.194], [-5.11, 6.323, 3.194], [-5.11, 2.71, 3.194], [-1.278, 1.807, 3.194], [-1.278, 5.42, 3.194], [-6.387, 1.807, 3.194], [-6.387, 5.42, 3.194], [-3.832, 1.807, 3.194], [-3.832, 5.42, 3.194], [-2.553, -0.005, 4.459], [-5.109, -0.011, 4.464], [-0.007, 3.612, 4.461], [-3.834, 0.897, 4.465], [-7.669, -0.001, 4.469], [-1.282, 0.906, 4.47], [-6.386, 0.896, 4.468], [-1.283, 4.514, 4.477], [-6.399, 4.511, 4.473], [-5.115, 3.616, 4.466], [-2.564, 3.617, 4.464], [-3.84, 4.512, 4.485], [-3.834, 1.805, 5.721], [-1.28, 1.823, 5.716], [-2.553, 6.314, 5.74], [0.001, 2.714, 5.737], [-5.116, 6.305, 5.743], [-6.386, 1.812, 5.723], [-1.281, 5.419, 5.735], [-0.001, 6.316, 5.748], [-6.387, 5.415, 5.73], [-2.56, 2.715, 5.745], [-5.111, 2.712, 5.746], [-3.832, 5.416, 5.77], [-3.838, 0.846, 6.986], [-2.557, -0.016, 7.006], [-5.117, -0.017, 7.001], [-7.667, 0.032, 7.006], [-6.385, 0.887, 7.013], [-1.289, 0.892, 7.009], [-0.003, 3.621, 7.005], [-1.288, 4.491, 7.057], [-2.583, 3.629, 7.045], [-6.386, 4.49, 7.055], [-5.088, 3.627, 7.047], [-3.835, 4.517, 7.102], [-3.833, 1.817, 8.118], [-1.309, 1.903, 8.136], [-1.266, 5.548, 8.174], [-6.392, 5.546, 8.171], [-6.352, 1.876, 8.182], [0.005, 6.319, 8.206], [-0.004, 2.638, 8.228], [-5.077, 2.656, 8.271], [-2.527, 6.348, 8.276], [-2.582, 2.649, 8.277], [-5.134, 6.349, 8.277], [-3.83, 5.548, 8.475], [-0.015, 5.584, 9.968], [-3.818, 5.143, 10.06], [-3.851, 2.856, 10.221], [-5.563, 7.183, 10.327], [-7.606, 2.814, 10.337], [-2.187, 7.109, 10.363], [-5.738, 4.498, 10.953], [-1.927, 4.442, 10.942], [-0.027, 0.64, 11.877], [-3.845, 0.867, 12.148], [-3.836, 5.221, 12.462], [-0.02, 5.226, 12.565], [-1.852, 2.356, 12.886], [-5.815, 2.362, 12.915], [-1.948, 6.823, 13.264], [-5.747, 6.808, 13.22], [-3.836, 3.106, 14.411], [-0.012, 3.242, 14.539], [-3.864, 0.368, 14.888], [0.013, 0.349, 14.86], [-2.008, 4.776, 15.287], [-5.674, 4.771, 15.281], [-1.914, 1.936, 15.634], [-5.77, 1.985, 15.698], [-3.848, 5.616, 16.934], [-0.005, 5.498, 16.795], [-3.801, 2.731, 17.246], [-0.05, 2.752, 17.266], [-1.858, 7.144, 17.641], [-5.821, 7.166, 17.654], [-1.939, 4.386, 18.122], [-5.75, 4.3, 18.022], [-3.837, 0.652, 19.177], [-0.022, 0.769, 19.282]]}, "structure_relaxed_in_r2scan": {"lattice_angstrom": [[0.0, 7.227, 0.0], [-7.665, 0.0, 0.0], [3.162, 2.87, 32.42]], "species": ["Zr", "Zr", "Zr", "Zr", "Ni", "Ni", "Ni", "Ni", "Zr", "Zr", "Zr", "Zr", "Ni", "N", "N", "N", "B", "B", "N", "N", "B", "N", "B", "B", "B", "N", "N", "B", "N", "N", "B", "B", "N", "B", "N", "B", "B", "N", "B", "N", "N", "N", "B", "B", "N", "B", "B", "N", "B", "B", "N", "N", "B", "N", "B", "N", "B", "N", "N", "B", "B", "N", "N", "N", "N", "N", "N", "B", "B", "B", "B", "B", "B", "N", "N", "N", "N", "N", "N", "B", "B", "B", "B", "B", "B", "N", "N", "N", "N", "N", "N", "B", "B", "B", "B", "B", "B", "N", "N", "N", "N", "N", "N", "B", "B", "B", "B", "B", "B", "N", "N", "N", "N", "N", "N", "B", "B", "B", "B", "B", "B", "N", "N", "N", "N", "N", "N", "B", "B", "B", "B", "B", "B", "B", "B", "B", "N", "B", "N", "N", "N", "N", "B", "B", "N", "B", "B", "N", "N", "N", "B", "B", "N", "B", "N", "N", "B", "N", "B", "B", "B", "N", "N", "B", "N", "B", "N", "B", "N", "B", "B", "B", "B", "B", "N", "N", "N", "N", "N", "N", "B", "Ni", "N", "Zr", "Zr", "Zr", "Zr", "Ni", "Ni", "Ni", "Ni", "Zr", "Zr", "Zr", "Zr", "Ni", "Ni", "Ni", "Ni", "Zr", "Zr", "Zr", "Zr", "Ni", "Ni", "Ni", "Ni", "Zr", "Zr", "Zr", "Zr", "Ni", "Ni", "Ni", "Ni"], "cartesian_positions_angstrom": [[-3.158, 2.247, -12.834], [-7.025, 2.255, -12.829], [-5.111, 6.602, -12.49], [-1.23, 6.621, -12.443], [-5.089, 3.805, -12.146], [-1.261, 3.912, -12.047], [-3.124, 0.13, -10.947], [-7.055, 0.141, -10.875], [-3.337, 4.593, -10.395], [-6.851, 4.578, -10.397], [-5.076, 1.735, -10.124], [-1.272, 1.987, -10.15], [-1.274, 6.296, -9.766], [-1.279, 4.476, -8.339], [-6.344, 0.847, -8.306], [-3.874, 0.847, -8.301], [-5.112, 3.696, -8.353], [-7.666, 0.065, -8.277], [-3.821, 4.521, -8.256], [-6.4, 4.522, -8.256], [-2.554, 0.067, -8.274], [-1.279, 0.911, -8.239], [-2.566, 3.677, -8.209], [0.009, 3.678, -8.214], [-5.111, 0.125, -8.02], [-5.108, 2.708, -7.051], [-7.671, 6.317, -7.046], [-1.28, 5.428, -7.053], [-2.551, 6.321, -7.045], [-7.661, 2.689, -7.034], [-6.405, 5.421, -7.042], [-6.373, 1.823, -7.042], [-5.11, 6.291, -7.012], [-3.816, 5.421, -7.042], [-2.558, 2.688, -7.032], [-3.846, 1.82, -7.038], [-1.277, 1.808, -7.003], [-1.277, 4.509, -5.762], [-5.111, 3.62, -5.764], [-6.392, 4.517, -5.744], [-6.387, 0.905, -5.746], [-3.831, 0.903, -5.745], [-7.665, 0.001, -5.749], [-7.659, 3.611, -5.743], [-3.828, 4.516, -5.745], [-2.561, 3.611, -5.741], [-2.553, -0.002, -5.744], [-1.278, 0.899, -5.732], [-5.11, 0.007, -5.716], [-1.276, 5.415, -4.477], [-5.111, 2.713, -4.477], [-2.553, 2.705, -4.467], [-6.389, 5.415, -4.471], [-2.553, 6.315, -4.471], [-6.386, 1.809, -4.47], [-7.666, 6.32, -4.475], [-3.835, 1.809, -4.47], [-5.11, 6.322, -4.468], [-7.667, 2.707, -4.468], [-3.832, 5.414, -4.472], [-1.276, 1.802, -4.465], [-1.278, 4.517, -3.194], [-1.278, 0.903, -3.194], [-6.387, 4.517, -3.194], [-6.387, 0.903, -3.194], [-3.832, 4.517, -3.194], [-3.832, 0.903, -3.194], [0.0, 0.0, -3.194], [0.0, 3.613, -3.194], [-5.11, 0.0, -3.194], [-5.11, 3.613, -3.194], [-2.555, 0.0, -3.194], [-2.555, 3.613, -3.194], [0.0, 6.323, -1.916], [0.0, 2.71, -1.916], [-5.11, 6.323, -1.916], [-5.11, 2.71, -1.916], [-2.555, 6.323, -1.916], [-2.555, 2.71, -1.916], [-6.387, 1.807, -1.916], [-6.387, 5.42, -1.916], [-3.832, 1.807, -1.916], [-3.832, 5.42, -1.916], [-1.278, 1.807, -1.916], [-1.278, 5.42, -1.916], [-6.387, 0.903, -0.639], [-6.387, 4.517, -0.639], [-3.832, 0.903, -0.639], [-3.832, 4.517, -0.639], [-1.278, 0.903, -0.639], [-1.278, 4.517, -0.639], [-5.11, 3.613, -0.639], [-5.11, 7.227, -0.639], [-2.555, 3.613, -0.639], [-2.555, 7.227, -0.639], [0.0, 3.613, -0.639], [0.0, 7.227, -0.639], [-5.11, 2.71, 0.639], [-5.11, 6.323, 0.639], [-2.555, 2.71, 0.639], [-2.555, 6.323, 0.639], [-7.665, 2.71, 0.639], [-7.665, 6.323, 0.639], [-3.832, 5.42, 0.639], [-3.832, 1.807, 0.639], [-1.278, 5.42, 0.639], [-1.278, 1.807, 0.639], [-6.387, 5.42, 0.639], [-6.387, 1.807, 0.639], [-3.832, 4.517, 1.916], [-3.832, 0.903, 1.916], [-1.278, 4.517, 1.916], [-1.278, 0.903, 1.916], [-6.387, 4.517, 1.916], [-6.387, 0.903, 1.916], [-2.555, 0.0, 1.916], [-2.555, 3.613, 1.916], [0.0, 0.0, 1.916], [0.0, 3.613, 1.916], [-5.11, 0.0, 1.916], [-5.11, 3.613, 1.916], [-2.555, 6.323, 3.194], [-2.555, 2.71, 3.194], [0.0, 6.323, 3.194], [0.0, 2.71, 3.194], [-5.11, 6.323, 3.194], [-5.11, 2.71, 3.194], [-1.278, 1.807, 3.194], [-1.278, 5.42, 3.194], [-6.387, 1.807, 3.194], [-6.387, 5.42, 3.194], [-3.832, 1.807, 3.194], [-3.832, 5.42, 3.194], [-2.555, -0.008, 4.469], [-5.109, -0.006, 4.47], [0.001, 3.61, 4.475], [-3.831, 0.901, 4.456], [-7.67, -0.005, 4.474], [-1.282, 0.902, 4.471], [-6.389, 0.896, 4.467], [-1.277, 4.511, 4.471], [-6.386, 4.512, 4.47], [-5.109, 3.613, 4.475], [-2.558, 3.616, 4.474], [-3.835, 4.517, 4.481], [-3.832, 1.821, 5.692], [-1.278, 1.816, 5.75], [-2.553, 6.316, 5.745], [-0.0, 2.716, 5.742], [-5.116, 6.316, 5.747], [-6.391, 1.811, 5.746], [-1.283, 5.418, 5.743], [-0.002, 6.315, 5.75], [-6.386, 5.417, 5.744], [-2.558, 2.721, 5.748], [-5.111, 2.716, 5.746], [-3.834, 5.418, 5.784], [-3.833, 0.869, 6.969], [-2.542, 0.002, 7.016], [-5.126, 0.002, 7.018], [-7.667, 0.042, 7.017], [-6.385, 0.901, 7.019], [-1.283, 0.901, 7.018], [-0.002, 3.613, 7.05], [-1.29, 4.504, 7.067], [-2.578, 3.641, 7.061], [-6.379, 4.502, 7.068], [-5.088, 3.643, 7.053], [-3.833, 4.529, 7.103], [-3.829, 1.931, 7.945], [-1.296, 1.818, 8.291], [-1.276, 5.548, 8.203], [-6.389, 5.547, 8.202], [-6.367, 1.822, 8.285], [0.001, 6.325, 8.224], [0.002, 2.664, 8.222], [-5.057, 2.631, 8.274], [-2.534, 6.38, 8.288], [-2.607, 2.63, 8.287], [-5.13, 6.379, 8.291], [-3.831, 5.593, 8.512], [-0.004, 5.444, 9.948], [-3.83, 5.117, 10.04], [-3.876, 2.972, 10.188], [-5.74, 7.194, 10.299], [-7.667, 2.818, 10.29], [-1.932, 7.204, 10.293], [-5.75, 4.483, 11.027], [-1.943, 4.459, 10.969], [-0.012, 0.726, 12.076], [-3.845, 0.869, 11.935], [-3.822, 5.314, 12.387], [-0.03, 5.255, 12.522], [-1.937, 2.37, 12.848], [-5.755, 2.38, 12.858], [-1.965, 6.841, 13.25], [-5.72, 6.811, 13.214], [-3.837, 3.156, 14.421], [-0.02, 3.16, 14.446], [-3.866, 0.397, 14.828], [0.01, 0.38, 14.833], [-1.959, 4.748, 15.2], [-5.732, 4.74, 15.199], [-1.928, 1.95, 15.612], [-5.761, 1.982, 15.648], [-3.849, 5.556, 16.81], [-0.006, 5.523, 16.762], [-3.832, 2.749, 17.203], [-0.024, 2.759, 17.21], [-1.909, 7.124, 17.541], [-5.778, 7.124, 17.573], [-1.928, 4.364, 18.016], [-5.76, 4.319, 17.99], [-3.845, 0.652, 19.105], [-0.012, 0.697, 19.145]]}}, {"contact_face": "(111)", "contact_strains_percent": [5.7, -2.5], "area_angstrom2": 55.4, "formula": "B96N96Ni24Zr24", "electron_barrier_eV": 3.04, "hole_barrier_eV": 2.74, "interface_energy_J_per_m2": 3.12, "rough_electron_barriers_at_the_semiconductors_upper_and_lower_faces_from_the_field_in_its_middle_eV": [2.98, 3.1], "k_mesh": [6, 4, 1], "largest_force_eV_per_angstrom": 0.265, "relaxation_settled": true, "thickest_mixed_layer_angstrom": 0.0, "contact_atoms": 48, "contact_atoms_over_3.6_angstrom_from_the_semiconductors": 32, "structure_from_the_learned_potential": {"lattice_angstrom": [[-5.11, 0.0, 0.0], [-2.555, -10.84, 0.0], [0.373, 0.09, 35.184]], "species": ["Ni", "Zr", "Ni", "Zr", "Zr", "Zr", "Ni", "Ni", "Ni", "Zr", "Zr", "Zr", "Ni", "Zr", "Ni", "Ni", "N", "N", "B", "B", "N", "N", "N", "B", "B", "N", "B", "B", "B", "N", "N", "N", "B", "N", "B", "B", "N", "B", "N", "B", "N", "N", "N", "B", "B", "N", "N", "B", "N", "B", "B", "B", "B", "B", "N", "B", "B", "N", "N", "N", "B", "N", "B", "N", "B", "N", "B", "N", "N", "N", "B", "B", "B", "B", "N", "N", "N", "N", "N", "N", "N", "N", "B", "B", "B", "B", "B", "B", "N", "N", "N", "N", "N", "N", "B", "B", "B", "B", "B", "B", "N", "N", "N", "N", "N", "N", "B", "B", "B", "B", "B", "B", "N", "N", "N", "N", "N", "N", "B", "B", "B", "B", "B", "B", "N", "N", "N", "N", "N", "N", "B", "B", "B", "B", "B", "B", "N", "N", "N", "N", "N", "N", "B", "B", "B", "B", "B", "B", "N", "N", "B", "B", "B", "N", "B", "B", "N", "N", "N", "B", "N", "N", "N", "B", "B", "N", "N", "N", "B", "B", "B", "B", "B", "B", "B", "B", "N", "B", "N", "B", "N", "N", "N", "N", "B", "B", "B", "N", "N", "B", "N", "N", "N", "B", "B", "N", "B", "B", "B", "N", "N", "B", "B", "B", "N", "N", "N", "N", "Ni", "Ni", "Ni", "Zr", "Zr", "Ni", "Zr", "Zr", "Ni", "Zr", "Ni", "Zr", "Zr", "Zr", "Ni", "Ni", "Ni", "Ni", "Zr", "Zr", "Zr", "Zr", "Ni", "Ni", "Ni", "Ni", "Zr", "Zr", "Zr", "Zr", "Ni", "Ni"], "cartesian_positions_angstrom": [[-2.463, -0.828, -14.456], [-3.956, -6.768, -14.301], [-6.542, -6.186, -14.151], [-5.027, -1.26, -14.147], [-6.243, -9.155, -13.821], [-2.314, -3.554, -13.648], [-4.827, -4.228, -13.684], [-3.708, -9.701, -13.382], [-3.158, -5.457, -11.979], [-2.409, -0.73, -11.724], [-5.562, -6.079, -11.69], [-2.857, -8.0, -11.581], [-7.506, -10.793, -11.472], [-4.97, -2.95, -11.418], [-5.334, -8.9, -11.363], [-2.392, -3.286, -11.008], [-5.091, -1.006, -9.681], [-5.115, -4.548, -9.626], [-3.81, -5.33, -9.557], [-1.316, -1.788, -9.517], [-2.549, -4.516, -9.511], [-5.113, -8.152, -9.528], [-2.541, -0.917, -9.499], [-3.77, -1.759, -9.482], [-6.385, -8.964, -9.491], [-2.568, -8.181, -9.484], [-3.859, -8.954, -9.412], [-1.292, -5.282, -9.398], [-5.097, -0.028, -8.332], [-3.83, -6.326, -8.334], [-6.386, -9.976, -8.329], [-3.822, -9.984, -8.313], [-5.106, -7.196, -8.305], [-6.384, -6.328, -8.299], [-5.105, -3.61, -8.282], [-5.099, -10.848, -8.284], [-3.826, -2.733, -8.278], [-2.56, -7.211, -8.279], [-1.268, -2.736, -8.282], [-2.552, -3.611, -8.254], [-5.103, -0.921, -7.038], [-5.109, -4.522, -7.024], [-5.105, -8.137, -7.041], [-6.388, -9.036, -7.014], [-3.831, -5.42, -7.008], [-2.556, -8.131, -7.013], [-2.549, -4.527, -7.001], [-3.825, -9.036, -7.004], [-2.548, -0.92, -7.008], [-3.824, -1.816, -6.989], [-1.269, -1.821, -6.999], [-1.274, -5.417, -6.984], [-7.657, -10.84, -5.744], [-2.55, -7.226, -5.732], [-3.828, -6.325, -5.748], [-5.108, -3.609, -5.726], [-5.103, -7.232, -5.737], [-6.381, -9.941, -5.758], [-3.832, -2.713, -5.734], [-6.382, -6.321, -5.741], [-5.108, -10.848, -5.736], [-3.832, -9.942, -5.753], [-2.548, -3.61, -5.721], [-1.271, -2.708, -5.74], [-3.833, -5.417, -4.459], [-2.559, -8.128, -4.47], [-3.833, -1.807, -4.454], [-5.105, -0.896, -4.472], [-5.11, -4.517, -4.47], [-5.11, -8.132, -4.468], [-6.389, -9.035, -4.465], [-1.27, -1.805, -4.459], [-3.832, -9.036, -4.459], [-1.274, -5.418, -4.449], [-2.555, -0.901, -4.468], [-2.555, -4.52, -4.464], [-1.278, -2.71, -3.194], [-3.832, -9.936, -3.194], [-3.832, -2.71, -3.194], [-6.387, -9.936, -3.194], [-6.387, -6.323, -3.194], [-3.832, -6.323, -3.194], [0.0, 0.0, -3.194], [-2.555, -7.227, -3.194], [-2.555, 0.0, -3.194], [-5.11, -7.227, -3.194], [-5.11, -3.613, -3.194], [-2.555, -3.613, -3.194], [-5.11, -0.903, -1.916], [-2.555, -8.13, -1.916], [-2.555, -0.903, -1.916], [-5.11, -8.13, -1.916], [-5.11, -4.517, -1.916], [-2.555, -4.517, -1.916], [-6.387, -9.033, -1.916], [-1.278, -5.42, -1.916], [-3.832, -9.033, -1.916], [-3.832, -5.42, -1.916], [-3.832, -1.807, -1.916], [-1.278, -1.807, -1.916], [-6.387, -9.936, -0.639], [-6.387, -6.323, -0.639], [-3.832, -9.936, -0.639], [-3.832, -6.323, -0.639], [-3.832, -2.71, -0.639], [-1.278, -2.71, -0.639], [-5.11, -7.227, -0.639], [-5.11, -3.613, -0.639], [-2.555, -7.227, -0.639], [-2.555, -3.613, -0.639], [-2.555, 0.0, -0.639], [0.0, 0.0, -0.639], [-5.11, -8.13, 0.639], [-5.11, -4.517, 0.639], [-2.555, -8.13, 0.639], [-2.555, -4.517, 0.639], [-2.555, -0.903, 0.639], [-5.11, -0.903, 0.639], [-3.832, -5.42, 0.639], [-3.832, -1.807, 0.639], [-1.278, -5.42, 0.639], [-1.278, -1.807, 0.639], [-3.832, -9.033, 0.639], [-6.387, -9.033, 0.639], [-3.832, -6.323, 1.916], [-3.832, -2.71, 1.916], [-6.387, -6.323, 1.916], [-1.278, -2.71, 1.916], [-3.832, -9.936, 1.916], [-6.387, -9.936, 1.916], [-2.555, -3.613, 1.916], [-2.555, 0.0, 1.916], [-5.11, -3.613, 1.916], [0.0, 0.0, 1.916], [-2.555, -7.227, 1.916], [-5.11, -7.227, 1.916], [-2.555, -4.517, 3.194], [-2.555, -0.903, 3.194], [-5.11, -4.517, 3.194], [-5.11, -0.903, 3.194], [-2.555, -8.13, 3.194], [-5.11, -8.13, 3.194], [-1.278, -1.807, 3.194], [-3.832, -9.033, 3.194], [-3.832, -1.807, 3.194], [-6.387, -9.033, 3.194], [-1.278, -5.42, 3.194], [-3.832, -5.42, 3.194], [-3.834, -2.71, 4.459], [-3.837, -9.937, 4.464], [-5.11, -3.615, 4.46], [-2.561, -10.84, 4.455], [-5.115, -7.228, 4.462], [-1.278, -2.71, 4.466], [-5.112, -10.839, 4.46], [-2.561, -7.227, 4.462], [-3.84, -6.324, 4.469], [-6.393, -9.939, 4.469], [-6.394, -6.325, 4.466], [-2.556, -3.612, 4.458], [-5.114, -0.912, 5.738], [-5.113, -4.526, 5.746], [-2.556, -8.137, 5.746], [-3.833, -1.813, 5.721], [-3.836, -9.036, 5.731], [-2.555, -0.914, 5.74], [-5.115, -8.134, 5.753], [-2.562, -4.525, 5.74], [-6.389, -9.037, 5.733], [-1.282, -5.429, 5.738], [-3.836, -5.432, 5.739], [-1.28, -1.816, 5.735], [-2.561, -10.842, 6.976], [-5.11, -10.856, 6.996], [-5.109, -3.631, 7.002], [-2.558, -3.634, 7.004], [-3.839, -9.955, 7.009], [-2.557, -7.235, 7.008], [-3.836, -2.716, 7.007], [-5.111, -7.228, 7.018], [-6.388, -9.959, 7.014], [-3.834, -6.338, 7.028], [-1.277, -2.731, 7.022], [-6.392, -6.337, 7.036], [-3.836, -1.791, 8.275], [-3.835, -9.032, 8.274], [-6.372, -9.037, 8.272], [-2.552, -0.942, 8.29], [-5.12, -0.931, 8.293], [-1.284, -1.825, 8.296], [-2.543, -8.17, 8.296], [-5.118, -4.554, 8.298], [-2.569, -4.551, 8.307], [-3.84, -5.447, 8.322], [-1.287, -5.425, 8.321], [-5.11, -8.159, 8.321], [-2.554, -10.711, 9.346], [-5.092, -3.513, 9.422], [-2.597, -3.512, 9.429], [-3.853, -2.713, 9.474], [-3.828, -9.973, 9.529], [-2.547, -7.198, 9.53], [-5.116, -7.161, 9.547], [-2.541, -0.041, 9.532], [-3.822, -6.389, 9.562], [-6.377, -10.001, 9.545], [-6.396, -6.355, 9.579], [-1.293, -2.763, 9.58], [-2.555, -9.017, 10.972], [-3.82, -3.568, 11.18], [-2.325, -1.457, 11.475], [-1.25, -4.258, 11.463], [-5.052, -9.431, 11.47], [-6.288, -7.021, 11.471], [-3.762, -6.384, 11.793], [-4.88, -1.012, 11.89], [-1.121, -2.795, 13.493], [-2.44, -8.901, 13.597], [-5.051, -8.15, 13.648], [-3.64, -3.571, 13.737], [-2.307, -0.415, 14.054], [-6.171, -5.807, 14.17], [-4.85, -0.848, 14.406], [-3.596, -6.231, 14.508], [-1.865, -7.593, 15.965], [-3.17, -2.134, 15.962], [-5.702, -2.731, 16.103], [-4.39, -8.203, 16.142], [-6.791, -10.411, 16.587], [-2.907, -4.983, 16.717], [-5.425, -5.61, 16.679], [-1.649, -0.164, 16.695], [-3.844, -6.873, 18.334], [-5.225, -1.414, 18.426], [-2.663, -1.998, 18.524], [-6.384, -7.348, 18.575], [-3.635, -9.682, 19.08], [-5.144, -4.265, 18.999], [-2.574, -4.803, 19.298], [-6.177, -10.283, 19.083]]}, "structure_relaxed_in_r2scan": {"lattice_angstrom": [[-5.11, 0.0, 0.0], [-2.555, -10.84, 0.0], [0.232, -0.006, 35.035]], "species": ["Ni", "Zr", "Ni", "Zr", "Zr", "Zr", "Ni", "Ni", "Ni", "Zr", "Zr", "Zr", "Ni", "Zr", "Ni", "Ni", "N", "N", "B", "B", "N", "N", "N", "B", "B", "N", "B", "B", "B", "N", "N", "N", "B", "N", "B", "B", "N", "B", "N", "B", "N", "N", "N", "B", "B", "N", "N", "B", "N", "B", "B", "B", "B", "B", "N", "B", "B", "N", "N", "N", "B", "N", "B", "N", "B", "N", "B", "N", "N", "N", "B", "B", "B", "B", "N", "N", "N", "N", "N", "N", "N", "N", "B", "B", "B", "B", "B", "B", "N", "N", "N", "N", "N", "N", "B", "B", "B", "B", "B", "B", "N", "N", "N", "N", "N", "N", "B", "B", "B", "B", "B", "B", "N", "N", "N", "N", "N", "N", "B", "B", "B", "B", "B", "B", "N", "N", "N", "N", "N", "N", "B", "B", "B", "B", "B", "B", "N", "N", "N", "N", "N", "N", "B", "B", "B", "B", "B", "B", "N", "N", "B", "B", "B", "N", "B", "B", "N", "N", "N", "B", "N", "N", "N", "B", "B", "N", "N", "N", "B", "B", "B", "B", "B", "B", "B", "B", "N", "B", "N", "B", "N", "N", "N", "N", "B", "B", "B", "N", "N", "B", "N", "N", "N", "B", "B", "N", "B", "B", "B", "N", "N", "B", "B", "B", "N", "N", "N", "N", "Ni", "Ni", "Ni", "Zr", "Zr", "Ni", "Zr", "Zr", "Ni", "Zr", "Ni", "Zr", "Zr", "Zr", "Ni", "Ni", "Ni", "Ni", "Zr", "Zr", "Zr", "Zr", "Ni", "Ni", "Ni", "Ni", "Zr", "Zr", "Zr", "Zr", "Ni", "Ni"], "cartesian_positions_angstrom": [[-2.313, -0.799, -14.395], [-3.729, -6.719, -14.199], [-6.315, -6.14, -14.054], [-4.883, -1.212, -14.079], [-6.02, -9.118, -13.784], [-2.199, -3.551, -13.54], [-4.678, -4.216, -13.521], [-3.514, -9.645, -13.404], [-2.837, -5.441, -11.666], [-2.303, -0.613, -11.704], [-5.326, -6.136, -11.611], [-2.652, -8.018, -11.551], [-7.372, -10.756, -11.437], [-4.992, -2.912, -11.333], [-5.156, -8.857, -11.361], [-2.445, -3.136, -10.955], [-5.073, -0.996, -9.669], [-5.119, -4.558, -9.641], [-3.799, -5.324, -9.563], [-1.295, -1.771, -9.514], [-2.568, -4.463, -9.507], [-5.119, -8.135, -9.526], [-2.516, -0.9, -9.503], [-3.743, -1.76, -9.517], [-6.385, -8.974, -9.493], [-2.571, -8.173, -9.475], [-3.859, -8.966, -9.474], [-1.337, -5.3, -9.502], [-5.098, -0.021, -8.347], [-3.831, -6.309, -8.325], [-6.386, -9.967, -8.316], [-3.824, -9.966, -8.321], [-5.113, -7.183, -8.324], [-6.402, -6.311, -8.313], [-5.108, -3.604, -8.295], [-5.097, -10.838, -8.296], [-3.825, -2.714, -8.278], [-2.564, -7.206, -8.294], [-1.265, -2.716, -8.278], [-2.555, -3.586, -8.268], [-5.104, -0.909, -7.041], [-5.109, -4.52, -7.026], [-5.106, -8.131, -7.039], [-6.387, -9.027, -7.024], [-3.828, -5.412, -7.024], [-2.556, -8.128, -7.01], [-2.551, -4.508, -7.004], [-3.827, -9.035, -7.02], [-2.552, -0.908, -7.004], [-3.828, -1.812, -7.005], [-1.272, -1.806, -7.01], [-1.281, -5.415, -7.012], [-7.664, -10.84, -5.759], [-2.553, -7.232, -5.74], [-3.832, -6.332, -5.754], [-5.107, -3.615, -5.739], [-5.113, -7.233, -5.755], [-6.388, -9.939, -5.754], [-3.834, -2.714, -5.729], [-6.388, -6.326, -5.741], [-5.11, -10.844, -5.743], [-3.832, -9.939, -5.744], [-2.556, -3.611, -5.734], [-1.272, -2.714, -5.737], [-3.835, -5.424, -4.474], [-2.553, -8.132, -4.464], [-3.827, -1.803, -4.466], [-5.11, -0.904, -4.473], [-5.106, -4.517, -4.466], [-5.112, -8.132, -4.471], [-6.389, -9.035, -4.475], [-1.279, -1.808, -4.467], [-3.831, -9.03, -4.47], [-1.273, -5.416, -4.466], [-2.55, -0.9, -4.462], [-2.557, -4.519, -4.466], [-1.278, -2.71, -3.194], [-3.832, -9.936, -3.194], [-3.832, -2.71, -3.194], [-6.387, -9.936, -3.194], [-6.387, -6.323, -3.194], [-3.832, -6.323, -3.194], [0.0, 0.0, -3.194], [-2.555, -7.227, -3.194], [-2.555, 0.0, -3.194], [-5.11, -7.227, -3.194], [-5.11, -3.613, -3.194], [-2.555, -3.613, -3.194], [-5.11, -0.903, -1.916], [-2.555, -8.13, -1.916], [-2.555, -0.903, -1.916], [-5.11, -8.13, -1.916], [-5.11, -4.517, -1.916], [-2.555, -4.517, -1.916], [-6.387, -9.033, -1.916], [-1.278, -5.42, -1.916], [-3.832, -9.033, -1.916], [-3.832, -5.42, -1.916], [-3.832, -1.807, -1.916], [-1.278, -1.807, -1.916], [-6.387, -9.936, -0.639], [-6.387, -6.323, -0.639], [-3.832, -9.936, -0.639], [-3.832, -6.323, -0.639], [-3.832, -2.71, -0.639], [-1.278, -2.71, -0.639], [-5.11, -7.227, -0.639], [-5.11, -3.613, -0.639], [-2.555, -7.227, -0.639], [-2.555, -3.613, -0.639], [-2.555, 0.0, -0.639], [0.0, 0.0, -0.639], [-5.11, -8.13, 0.639], [-5.11, -4.517, 0.639], [-2.555, -8.13, 0.639], [-2.555, -4.517, 0.639], [-2.555, -0.903, 0.639], [-5.11, -0.903, 0.639], [-3.832, -5.42, 0.639], [-3.832, -1.807, 0.639], [-1.278, -5.42, 0.639], [-1.278, -1.807, 0.639], [-3.832, -9.033, 0.639], [-6.387, -9.033, 0.639], [-3.832, -6.323, 1.916], [-3.832, -2.71, 1.916], [-6.387, -6.323, 1.916], [-1.278, -2.71, 1.916], [-3.832, -9.936, 1.916], [-6.387, -9.936, 1.916], [-2.555, -3.613, 1.916], [-2.555, 0.0, 1.916], [-5.11, -3.613, 1.916], [0.0, 0.0, 1.916], [-2.555, -7.227, 1.916], [-5.11, -7.227, 1.916], [-2.555, -4.517, 3.194], [-2.555, -0.903, 3.194], [-5.11, -4.517, 3.194], [-5.11, -0.903, 3.194], [-2.555, -8.13, 3.194], [-5.11, -8.13, 3.194], [-1.278, -1.807, 3.194], [-3.832, -9.033, 3.194], [-3.832, -1.807, 3.194], [-6.387, -9.033, 3.194], [-1.278, -5.42, 3.194], [-3.832, -5.42, 3.194], [-3.833, -2.713, 4.469], [-3.833, -9.933, 4.466], [-5.109, -3.617, 4.47], [-2.557, -10.835, 4.463], [-5.111, -7.221, 4.469], [-1.276, -2.714, 4.47], [-5.11, -10.836, 4.46], [-2.558, -7.223, 4.469], [-3.833, -6.322, 4.471], [-6.388, -9.935, 4.468], [-6.391, -6.323, 4.472], [-2.555, -3.616, 4.469], [-5.111, -0.904, 5.744], [-5.109, -4.517, 5.752], [-2.558, -8.12, 5.748], [-3.836, -1.809, 5.737], [-3.837, -9.023, 5.738], [-2.559, -0.906, 5.734], [-5.115, -8.118, 5.748], [-2.559, -4.515, 5.75], [-6.392, -9.025, 5.739], [-1.279, -5.415, 5.751], [-3.834, -5.42, 5.749], [-1.279, -1.808, 5.742], [-2.565, -10.827, 7.001], [-5.111, -10.837, 6.996], [-5.111, -3.619, 7.024], [-2.562, -3.618, 7.024], [-3.839, -9.932, 6.998], [-2.555, -7.212, 7.028], [-3.84, -2.713, 7.011], [-5.116, -7.209, 7.035], [-6.393, -9.94, 6.999], [-3.836, -6.316, 7.028], [-1.278, -2.722, 7.025], [-6.391, -6.308, 7.037], [-3.832, -1.79, 8.286], [-3.852, -9.014, 8.284], [-6.378, -9.026, 8.283], [-2.549, -0.937, 8.262], [-5.123, -0.929, 8.308], [-1.285, -1.824, 8.308], [-2.552, -8.145, 8.303], [-5.109, -4.515, 8.332], [-2.568, -4.52, 8.315], [-3.839, -5.423, 8.342], [-1.284, -5.394, 8.341], [-5.122, -8.135, 8.304], [-2.567, -10.724, 9.43], [-5.081, -3.499, 9.508], [-2.587, -3.532, 9.506], [-3.834, -2.671, 9.533], [-3.855, -9.957, 9.479], [-2.545, -7.179, 9.514], [-5.13, -7.183, 9.562], [-2.554, -0.052, 9.49], [-3.836, -6.386, 9.563], [-6.375, -9.981, 9.479], [-6.401, -6.33, 9.598], [-1.286, -2.742, 9.626], [-2.559, -9.361, 11.044], [-3.82, -3.737, 11.199], [-2.425, -1.542, 11.243], [-1.274, -4.446, 11.456], [-5.11, -9.539, 11.422], [-6.366, -7.192, 11.448], [-3.808, -6.515, 11.769], [-5.047, -1.368, 11.812], [-1.379, -3.022, 13.585], [-2.531, -9.1, 13.566], [-5.128, -8.405, 13.676], [-3.857, -3.781, 13.702], [-2.383, -0.596, 14.009], [-6.22, -6.028, 14.128], [-4.937, -1.068, 14.317], [-3.655, -6.456, 14.458], [-1.926, -7.727, 15.95], [-3.188, -2.305, 15.86], [-5.733, -2.838, 16.117], [-4.458, -8.319, 16.136], [-6.828, -10.56, 16.492], [-2.954, -5.102, 16.631], [-5.473, -5.71, 16.655], [-1.691, -0.281, 16.638], [-3.866, -6.946, 18.306], [-5.247, -1.508, 18.387], [-2.694, -2.082, 18.465], [-6.412, -7.417, 18.538], [-3.606, -9.777, 18.983], [-5.111, -4.354, 18.999], [-2.53, -4.885, 19.237], [-6.146, -10.372, 18.957]]}}], "notes_on_the_results": {"notes": ["the search could add or remove atoms at the chemical potentials given, as if from a reservoir, and the interface energy includes what that gained; had the two crystals been their only source, with pure elements left over, the same cells would give 3.11 J/m², or less if those elements reacted in turn"]}, "run_times": ["structure search with the learned potential PET-MAD, 2 runs (215 to 240 atoms): 1,170 to 1,432 s each on 16 vCPUs (AMD EPYC).", "r²SCAN relaxation in our DFT code, 2 runs (215 to 240 atoms): 742 to 1,101 s each on 16 vCPUs (Intel Xeon).", "r²SCAN single point in our DFT code (215 atoms): 1,671 s on 16 vCPUs (Intel Xeon).", "r²SCAN single point in our DFT code (240 atoms): 436 s on 16 vCPUs (Intel Xeon)."]}